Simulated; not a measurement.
{"formula": "RhPt2", "space_group": "Immm", "property": "optical response and colour of a metal", "method": {"name": "r²SCAN", "program": "dft", "known_error": "In our tests on 21 metals, its reflectance near 633 nm missed the measured one by 4 percentage points in the median, but by 19 to 28 in copper, TiN and AuAl₂, and in an earlier test by 38 in VN."}, "notes": ["The spectrum is that of independent particles, without local fields or spin–orbit coupling. The free electrons' damping isn't calculated, but taken as 0.1 eV. The transitions between bands are smeared by 0.1 eV, and their lifetimes, which would smooth peaks and dips, are left out.", "A reflectance is a flat surface's at normal incidence, and the colour is that of its mirror reflection in daylight. They and ε are means over polarisations. The film is free-standing and has that mean ε, and the sunlight is AM1.5G. The sphere is far smaller than the wavelength, and a value for a range is a mean over photon energy.", "These are the figures of the magnetic order that is given, and can change much with that order. The plasma energy and colour can be far off if the moments are false.", "The lowest plasmon is taken as the first energy at which ε₁ rises through zero with an ε₂ under 2, or under 5 if that zero is sharp.", "The remaining notes are on the crystal's structure and ground state.", "The magnetic orders were compared without spin–orbit coupling, which is strong on Rh, and can change which is lowest.", "r²SCAN can give a metal moments that are too large, or that the real one lacks, and can choose the wrong order."], "structure": {"cell": {"a": 2.757, "b": 3.919, "c": 8.287}, "sites": [["Rh", "2a", 0, 0, 0], ["Pt", "4i", 0, 0, 0.3351]], "relaxed_in": "r²SCAN", "starting_structure": "a calculated one from the Alexandria database"}, "values": {"unscreened_plasma_energy_of_free_electrons_eV": 7.43, "least_unscreened_plasma_energy_over_polarisations_eV": 7.21, "polarisation_of_plasmon_and_onset": "none, as they are those of the mean ε", "lowest_plasmon_eV": null, "interband_onset_eV": null, "reflectance_percent": {"450 nm": 71, "550 nm": 75, "633 nm": 76, "650 nm": 76}, "permittivity_at_633_nm": {"ε1": -24, "ε2": 28}, "interband_ε2": {"0.5 eV": 130, "0.75 eV": 97, "1 eV": 60, "1.25 eV": 48, "1.5 eV": 39, "2 eV": 26, "3 eV": 14, "5 eV": 4.5}, "plasmonic_quality_−ε1/ε2_at_633_nm": 0.85, "colour_CIELAB": {"L*": 89, "a*": -1, "b*": 3, "C*": 3}, "sunlight_absorbed_by_an_opaque_piece_percent": 22, "daylight_through_a_10_nm_film_percent": 14, "width_of_hyperbolic_range_eV": 0.0, "absorption_of_a_small_sphere_in_water_um2_per_um3": {"400 to 700 nm": 9.7, "700 to 1350 nm": 2.1}, "mean_interband_ε2_from_800_to_2500_nm": 71}, "ground_state": {"method": "r²SCAN", "program": "dft", "energy_above_hull_meV_per_atom": 0, "magnetic_order": "ferromagnetic"}, "notes_on_the_results": {"notes": ["The free electrons' plasma energy is 7.43 eV (7.8 along a, 7.2 along b and 7.3 along c). The mean ε₁ first rises through zero at 6.94 eV, but with an ε₂ of 3.5 that is too damped to count as a plasmon. With such a loss a zero counts only if its width is under a fifth of its energy, and this one's width is more than that energy. The mean ε has no plasmon up to 24 eV.", "The mean ε₂ of the transitions between bands is already over 1 at 0.3 eV, the lowest energy that is looked at, so no onset is given.", "At 633 nm, depending on the polarisation, it reflects 77% along a, 75% along b and 77% along c, a contrast of 3 points by the unrounded values.", "The absorption of a small sphere of it in water has no strong, clear peak between 0.5 and 5 eV, but rises to 118 μm² per μm³ by 5 eV. The sphere's plasmon needs ε₁ near −3.5 and a small ε₂.", "From 6.87 eV to 7.03 eV, ε₁ is negative for one polarisation and positive for another. But to count as hyperbolic it has to be larger in size than ε₂ in both, and no such range is 0.05 eV wide. Within that stretch it comes nearest at 6.93 eV, where ε is −0.05 + 3.7i along a, 0.05 + 3.4i along b and −0.02 + 3.3i along c."]}, "run_times": {"this_property": ["r²SCAN single point with independent-particle optics (3 atoms, 4,608 k-points, 60 bands, k·p interpolation between the k-points, spin-polarised): 65 s on 16 vCPUs (AMD EPYC)."]}}